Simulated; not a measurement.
{"formula": "Ba(OCN)I", "space_group": "Pnma", "property": "spin–orbit splittings at the band edges", "method": {"name": "r²SCAN with spin–orbit coupling", "program": "dft", "known_error": "In our tests on 11 semiconductors with no atom heavier than tellurium, r²SCAN's split-off energies were typically 5% under the measured ones (in Carrier and Wei, arXiv:cond-mat/0403409), while its gaps are usually too narrow, and its spin splittings have had only one test against measurement (Sakano et al., arXiv:1205.3005)."}, "notes": ["The bands, and so the gap, were made self-consistent with spin–orbit coupling, with no atom moved.", "The crystal has an inversion, which with time reversal keeps every level twofold, so no band's spins are split.", "The remaining notes are on the crystal's structure and ground state.", "The gap in r²SCAN is typically 20 to 30% too narrow, by our tests.", "With spin–orbit coupling a gap in r²SCAN is usually too narrow, so it needn't be nearer the real one than the gap without."], "values": {"r²SCAN_gap_without_the_coupling_eV": 5.09, "r²SCAN_gap_with_the_coupling_eV": 4.8, "valence_top_at": "Γ", "conduction_bottom_at": "Γ", "valence_spin_splitting_meV": 0, "valence_spin_splitting_coefficient_α_eV_Å": 0, "conduction_spin_splitting_meV": 0, "conduction_spin_splitting_coefficient_α_eV_Å": 0}, "structure": {"cell": {"a": 8.58, "b": 4.652, "c": 11.952}, "sites": [["Ba", "4c", 0.2375, 0.25, 0.1517], ["C", "4c", 0.1174, 0.25, 0.4489], ["O", "4c", 0.069, 0.25, 0.3538], ["N", "4c", 0.1627, 0.25, 0.5427], ["I", "4c", 0.0904, 0.25, 0.8567]], "relaxed_in": "r²SCAN", "starting_structure": "a calculated one from the Open Quantum Materials Database"}, "ground_state": {"method": "r²SCAN", "program": "dft", "energy_above_hull_meV_per_atom": 45, "magnetic_order": "none"}, "notes_on_the_results": {"notes": ["Without the coupling, neither edge is a threefold level that lies clear of the other bands, so no split-off energy is given."]}, "run_times": {"this_property": ["r²SCAN+SOC single point with band energies (20 atoms, 24 k-points, with a search for the band edges over many further k-points): 29 s on 16 vCPUs (AMD EPYC)."]}}